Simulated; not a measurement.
{"formula": "NaPrO2", "space_group": "I4_1/amd", "property": "point defect", "of": {"defect": "Na vacancy"}, "method": {"name": "r²SCAN supercell at one k-point, searched from several starting structures in PBEsol, corrected for its size, and set against HSE06's band edges", "program": "VASP 6.6.1, with our DFT code for the band edges and the permittivity, and pydefect 0.10.1 for the correction", "known_error": "This sort of defect wasn't checked systematically, but donors' levels deeper than 0.1 eV were 0.4 eV from measured ones on average, and anion vacancies' 0.6 eV, and localised holes were up to 0.8 eV too deep; formation energies were 0.5 eV off for Schottky and Frenkel pairs, nearly all in halides, and a like calculation of neutral oxygen vacancies was 0.8 eV off."}, "notes": ["Charges from +1 to −1 were calculated, in a supercell of 64 atoms whose images lie 9.6 Å apart. There, at one mean-value k-point, away from Γ, VASP relaxed nine defect structures with PBEsol, and then, with r²SCAN, the best at each charge that the defect held. A relaxation stops, often at its first step in the second functional, once it is predicted to gain under 4 meV more in the first or 8 meV in the second, and that gain is counted. One that runs out of steps may have up to 50 meV left. The size correction (after Kumagai and Oba) uses a static permittivity of 14 to 27 by axis.", "Aligned by the mean electrostatic potential, HSE06's valence-band top lies 0.74 eV below r²SCAN's, and its conduction-band bottom 0.11 eV above r²SCAN's, whose gap is 3.89 eV with the supercell's settings. The 4f electrons of Pr are held in the core, so any band edge, level or trapping that they would bring is left out. Unless it is said below, a deep level stays put while those edges move, so its depth changes by that edge's shift.", "The competing phases have Pr only as trivalent, so a real phase with another valence could raise the defect's least cost.", "A real Pr ion may take a hole itself, and turn tetravalent, so a state or level that has holes on other atoms may not be real.", "The remaining notes are on the crystal's structure and ground state.", "Pr is calculated as trivalent, with its 4f electrons held in the core, so their moment and levels are left out. Its PAW file is pslibrary's, regenerated with an added f projector that was set by agreement with VASP.", "Pr's filled 4f level can really lie above the anions' bands, and narrow the gap greatly.", "The gap in r²SCAN is usually too narrow, unless a real 4f level lies inside it."], "caution": "Some of these results are doubtful; see the notes after them.", "values": {"host_band_gap_eV": 4.74, "stable_charges": [0, -1], "further_charges_may_be_stable": true, "transition_levels": [{"charges": "0/-1", "above_valence_band_eV": 0.69, "below_conduction_band_eV": 4.05, "kind": "hole localised at the defect"}], "formation_energy_with_fermi_level_at_valence_band_top_eV": {"+1": 2.12, "0": 1.99, "-1": 2.69}, "formation_energy_with_fermi_level_in_mid_gap_eV": 0.32, "growth_for_these_energies": {"favours_the_defect": "most", "chemical_potentials_from_elements_at_0_K_eV": {"Na": -1.84}, "in_equilibrium_with": ["O₂ gas at 1000 K and 1 bar", "solid Pr₂O₃ from the Materials Project"]}, "opposite_growth": {"chemical_potentials_from_elements_at_0_K_eV": {"Na": 0.0}, "in_equilibrium_with": ["elemental Na"], "adds_to_formation_energy_eV": 1.84}, "unpaired_electrons": {"0": 1, "-1": 0}, "capture_of_a_carrier": {"charge_before": 0, "captures": "electron", "zero_phonon_line_eV": 4.04, "relaxation_energy_eV": 0.69, "mean_phonon_energy_meV": 49, "huang_rhys_factor": 14.0, "classical_barrier_to_nonradiative_capture_eV": 4.1, "emission_peak_if_radiative_eV": 3.36, "emission_width_at_300_K_eV": 0.5}}, "structure": {"origin_choice": 2, "cell": {"a": 4.784, "c": 11.135}, "sites": [["Na", "4a", 0, 0.75, 0.125], ["Pr", "4b", 0, 0.25, 0.375], ["O", "8e", 0, 0.25, 0.156]], "relaxed_in": "r²SCAN", "starting_structure": "a calculated one from the Materials Project"}, "ground_state": {"method": "r²SCAN", "program": "our DFT code", "energy_above_hull_meV_per_atom": 0, "magnetic_order_without_4f_moments": "none"}, "notes_on_the_results": {"notes": ["At the level (0/−1) the hole is localised on and around one O (one with 1 Na and 3 Pr neighbours). Its energy is taken from the orbital that it empties, in the distorted cell with that orbital filled, since r²SCAN would spread it out, and moves with the valence-band top from r²SCAN to HSE06. It isn't known whether the defect can turn positive, since no starting structure put a second hole into the first one's distortion.", "At a charge of −1, its 4 nearest O (at first 2.42 Å away) move about 0.15 Å outwards. At a charge of 0 the defect has the localised hole. 42% of its orbital is on one O, with 37% on another O, 4.8 Å away. The first O's bond to Na, of 2.26 Å, lengthens by 0.04 Å, and its 3 bonds to Pr, of 2.39 Å, lengthen by between 0.01 and 0.15 Å.", "At a charge of +1 it or the atoms near it can rearrange, but the best such structure that was found misses being stable by 0.13 eV where it comes nearest: one O atom nearby moves 2.8 Å, into the empty site, and then has 1 O at 1.50 Å.", "At a charge of 0 the defect can capture an electron from the conduction-band bottom, which frees 4.04 eV. The atoms then move, by 1.9 amu^½ Å in mass-weighted distance, and give 0.69 eV to phonons, so the emission peaks at 3.36 eV. Of that relaxation, 0.36 eV is the correction for the cell's size, mostly for the ions' polarisation beyond it. The motion and its forces are only those within the cell. By the forces that set off that motion, the phonons' mean energy is 49 meV, and so the Huang–Rhys factor is 14. That makes the band 0.43 eV wide at half its height in the cold, and 0.50 eV at 300 K. The two states' parabolas cross 4.1 eV up, which is the classical barrier to capture without light. Any error in HSE06's gap passes into these energies. Stiff modes rule the phonons' mean energy, so the Huang–Rhys factor is a lower bound. In our tests in GaN, this method's emission peaks were 0.15 to 0.9 eV too low.", "By this method a hole also traps itself in the perfect crystal, by 0.35 eV, so no more than the rest of its depth binds it to the defect.", "O₂ is taken as no richer than at 1000 K and 1 bar, and all else is at 0 K. With the Fermi level less than 2.05 eV below the conduction-band bottom its energy is below zero, so it would form until it had pushed the Fermi level back.", "Only the nearest neighbours are listed, so longer bonds may be left out. HSE06 often makes so wide a gap too narrow, by a few tenths of an eV or, in the widest, by over 2 eV, so levels may lie further from one edge or both than is given, and one just inside the true gap may be missed. The edges' error also passes into the formation energies of charged states, and of those with a shallow or localised carrier.", "The remaining notes are on the crystal's structure and ground state.", "Learned potentials relaxed some other structures of this formula and put them higher, and DFT didn't calculate them, so one may still be lower."]}, "run_times": {"this_property": ["Our DFT code, r²SCAN single point (8 atoms, 75 k-points): 6 s on 4 vCPUs (Intel Xeon).", "Our DFT code, HSE06 single point with band energies (8 atoms, 75 k-points, bands at 2 k-points): 24 s on 16 vCPUs (AMD EPYC).", "Our DFT code, r²SCAN single point with band energies (8 atoms, 147 k-points, bands at 4 k-points): 8 s on 4 vCPUs (Intel Xeon).", "Our DFT code, r²SCAN DFPT Γ-point phonons, permittivity and Born charges with their ground state (8 atoms, 75 k-points, 144-point k-mesh for the field's response in a reduced basis, 384-point k-mesh for the sum of the electric susceptibility): 3.3 min on 4 vCPUs (AMD EPYC).", "pydefect, finite-size charge corrections, 11 runs: 2 to 3 s each on 4 vCPUs (Intel Xeon), summing to 26 s.", "Its runs, timed or not, include those on the perfect crystal, and any on an element, but not those behind its hull of competing phases."]}}